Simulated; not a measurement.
{"formula": "C14H12ClN5", "space_group": "P-1", "property": "orbital make-up of the electronic states", "method": {"name": "r²SCAN+rVV10, with Löwdin's projections of the states", "program": "our DFT code", "known_error": "In our tests on 61 crystals, our DFT code and VASP agreed within 0.05 eV on a centre and 1 point on a share nine times in ten, but another choice of orbitals often changes a share by 10 to 60% of itself, and typically moves a centre by 0.1 eV, or by 0.3 for an early metal's d and 0.7 for a metal's p."}, "notes": ["Our DFT code projects the states on free atoms' orbitals, made orthogonal by Löwdin's method, and our own script averages over energy, so counts and shares are approximate.", "A shell's centre is the mean energy of the middle 80% of its filled states, over all its element's atoms, and its marks are the means around their 10% and 90% points. Its count includes its share of the bonds, so a formally empty shell has one too.", "What a shell has below the lowest energy that is counted, as in the 2s bands of N, O and F, is left out, so its count can be short.", "Energies are from the valence-band top, and states are counted down to −12 eV. A shell may have gaps between its marks, so its centre is a mean and needn't be a level. Weight in a distant band can pull a mark far out, and the centre too.", "The shares of the highest filled and the lowest empty state are means over any states that are degenerate with them. Those within 0.3 eV can differ, since a flatter band nearby can outweigh that state.", "The rest of the states lies in shells that aren't named, such as most elements' outer s, or in no orbital, as between the atoms.", "The remaining notes are on the crystal's structure and ground state.", "In a crystal of molecules, the gap in r²SCAN+rVV10 was typically 35 to 45% narrower than by G₀W₀ in our tests."], "values": {"filled_shells": {"C 2p": {"electrons_per_atom": 2.6, "centre_eV": -5.3, "lower_mark_eV": -9.4, "upper_mark_eV": -1.3}, "H 1s": {"electrons_per_atom": 0.6, "centre_eV": -6.46, "lower_mark_eV": -9.8, "upper_mark_eV": -3.6}, "N 2p": {"electrons_per_atom": 3.6, "centre_eV": -4.73, "lower_mark_eV": -8.8, "upper_mark_eV": -1.1}, "Cl 3p": {"electrons_per_atom": 5.0, "centre_eV": -3.71, "lower_mark_eV": -7.0, "upper_mark_eV": -1.9}}, "shares_within_0.3_eV_of_the_valence_band_top_percent": {"C 2p": 53, "N 2p": 41, "H 1s": 2, "the rest": 3}, "shares_within_0.3_eV_of_the_conduction_band_bottom_percent": {"C 2p": 70, "N 2p": 23, "H 1s": 1, "the rest": 6}, "shares_of_the_highest_filled_state_percent": {"C 2p": 53, "N 2p": 39, "H 1s": 3, "the rest": 4}, "shares_of_the_lowest_empty_state_percent": {"C 2p": 63, "N 2p": 29, "H 1s": 2, "the rest": 6}}, "structure": {"cell": {"a": 8.3, "b": 8.387, "c": 10.065, "alpha": 93.96, "beta": 112.34, "gamma": 94.07}, "sites": [["C", "2i", 0.0037, 0.248, 0.441], ["C", "2i", 0.0549, 0.3709, 0.3753], ["C", "2i", 0.1202, 0.2108, 0.5734], ["C", "2i", 0.2186, 0.4578, 0.4407], ["C", "2i", 0.2592, 0.0376, 0.8742], ["C", "2i", 0.2714, 0.0837, 0.2796], ["C", "2i", 0.2867, 0.2944, 0.641], ["C", "2i", 0.2964, 0.8093, 0.1902], ["C", "2i", 0.3335, 0.4186, 0.5732], ["C", "2i", 0.3265, 0.5391, 0.1151], ["C", "2i", 0.385, 0.0874, 0.8217], ["C", "2i", 0.4067, 0.2603, 0.7923], ["C", "2i", 0.3999, 0.6953, 0.1701], ["C", "2i", 0.4903, 0.9787, 0.7973], ["H", "2i", 0.0453, 0.8635, 0.1358], ["H", "2i", 0.079, 0.1156, 0.6247], ["H", "2i", 0.071, 0.6645, 0.1339], ["H", "2i", 0.1256, 0.8172, 0.6097], ["H", "2i", 0.177, 0.1333, 0.1876], ["H", "2i", 0.2023, 0.0238, 0.3379], ["H", "2i", 0.2552, 0.5555, 0.3892], ["H", "2i", 0.3645, 0.1798, 0.3523], ["H", "2i", 0.3682, 0.3342, 0.8674], ["H", "2i", 0.3651, 0.78, 0.8295], ["H", "2i", 0.4608, 0.4877, 0.6241], ["H", "2i", 0.4294, 0.244, 0.1616], ["N", "2i", 0.1278, 0.7776, 0.1728], ["N", "2i", 0.1521, -0.0006, 0.9177], ["N", "2i", 0.2695, 0.4059, 0.0705], ["N", "2i", 0.3684, 0.9673, 0.2343], ["N", "2i", 0.4638, 0.8181, 0.7999], ["Cl", "2i", 0.0879, 0.5819, 0.7912]], "relaxed_in": "r²SCAN+rVV10", "starting_structure": "a measured one from the Crystallography Open Database"}, "ground_state": {"method": "r²SCAN+rVV10", "program": "our DFT code", "energy_above_hull_meV_per_atom": 264, "magnetic_order": "none"}, "run_times": {"this_property": ["Our DFT code, r²SCAN+rVV10 single point with density of states (64 atoms, 36 k-points, 336-point k-mesh for the density of states): 1.8 min on 16 vCPUs (AMD EPYC)."]}}